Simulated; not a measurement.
{"formula": "BaMgAgSb2", "space_group": "I-4m2", "property": "Bader charges", "method": {"name": "r²SCAN+rVV10, with Bader's analysis of the density", "program": "our DFT code", "known_error": "In our tests on over 100 crystals, our DFT code's and VASP's mean charges of an element differed by 0.01 e in the median, and by about 0.3 e at most, in perchlorates, where our DFT code's match a calculation with all the electrons."}, "notes": ["A Bader charge is not an oxidation state: in a salt it's usually smaller, and in an alloy it also counts how the atoms share the space.", "Our own script averages the atoms' charges, and gives any maximum of the density on a bond between two like atoms of a non-metal or metalloid to those atoms.", "Electrons between the atoms, as in an electride, count as an atom's unless the density has a maximum there.", "The values leave out spin–orbit coupling."], "structure": {"cell": {"a": 4.61, "c": 13.35}, "sites": [["Ba", "2a", 0, 0, 0], ["Mg", "2c", 0, 0.5, 0.25], ["Ag", "2d", 0, 0.5, 0.75], ["Sb", "4e", 0, 0, 0.3762]], "relaxed_in": "r²SCAN+rVV10", "starting_structure": "a calculated one from the Alexandria database"}, "values": {"mean_charges_e": {"Ba": 1.32, "Mg": 1.56, "Ag": -0.34, "Sb": -1.27}, "mean_basin_volumes_Å3": {"Ba": 28.8, "Mg": 7.2, "Ag": 25.2, "Sb": 40.3}}, "ground_state": {"method": "r²SCAN+rVV10", "program": "our DFT code", "energy_above_hull_meV_per_atom": 73, "magnetic_order": "none"}, "run_times": {"this_property": ["Our DFT code, r²SCAN+rVV10 single point with Bader charges (5 atoms, 800 k-points): 27 s on 4 vCPUs (AMD EPYC)."]}}